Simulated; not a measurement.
{"fragment": "CH4", "formula": "CH4", "covered_by": "Al*, 12 in the cell, or 12.8 a nm²", "face": "NiAl(110)", "about": "Part of a network of reactions for the thermal atomic layer deposition of NiAl on itself. The slab was cut from the crystal at rev-vdW-DF2's lattice (a = 2.881 Å), and is 6.2 Å thick, with its lowest 50% of atoms held and Al and Ni outermost. In rev-vdW-DF2 it had the lowest surface energy of 8 endings of 5 low-index faces that aren't polar, each in its smallest cell, at chemical potentials midway between those of the film's equilibria with its two neighbouring solids. In rev-vdW-DF2's tests of this slab with Cl, CO and an adatom, a finer k-mesh than the energies' moved an energy of adsorption by up to 0.02 eV (1.2%), a wider cell (where the site was the same) by 0.01 eV (1.1%), and more held layers by 0.04 eV (2.9%), where the percentages are of those energies' mean size.", "method": "Plane-wave PAW DFT in our DFT code. rev-vdW-DF2 made the structures and vibrations, from starts that learned potentials proposed, and r²SCAN+rVV10, optB88-vdW and RPBE are single points on those structures. optB88-vdW is close kin to rev-vdW-DF2, so their agreement shows little. RPBE has no dispersion, so it binds large fragments too weakly, to the slab and to each other. A star marks what is adsorbed. Energies are electronic, with no zero-point energy unless they say so. PET-MAD ran with D3 dispersion. The slab is Al32Ni32, with its lowest 32 atoms held, in a cell of 0.94 nm² by 25 Å, with a dipole correction. Its k-mesh is 2×2 shifted for structures and 3×3 for energies, which are extrapolated from a Gaussian smearing of 0.2 eV. Each energy had a search for lower electronic states. rev-vdW-DF2's also tested for a magnet, and the other methods have spin only where it found one. In a bond or a structure the slab's atoms are marked (s) and the layer's (l), and z is from the slab's highest atom under the layer alone. Atoms count as bonded within 1.22 times the sum of their covalent radii plus 0.1 Å, and hollows of different stacking aren't told apart. Wavenumbers are with the slab held still, so by the reduced mass the stretch of a bond to one of its atoms is too low, by up to about half where that atom is much the lighter. The layer is held still too, so the stretch of a heavy atom's bond to one of its light atoms can be several times too low. The layer serves as the surface. Its atoms stay near their places in the lowest arrangement found in which all touch the slab, and none of the slab's moves by over about 1.8 Å. Each energy is taken against that layer alone. Whatever the equation names is added to the whole layer. Whether such a layer would form, or last at a process's temperature, isn't tested here.", "the_layer_alone_in_rev-vdW-DF2": {"copies_by_their_bonds": {"Al to 2 Al and 2 Ni": 8, "Al to 2 Al": 4}, "contacts_of_bonding_length_between_copies": {"Al–Al": 24}}, "known_errors": ["Against 9 binding energies of H, O and small molecules on Ru, Rh and Ir, derived from measurements, the mean absolute error was 0.33 eV (29% of the mean size) in rev-vdW-DF2, 0.49 (43%) in r²SCAN+rVV10, 0.33 (29%) in optB88-vdW and 0.29 (25%) in RPBE. In rev-vdW-DF2, all of them were too strong. RPBE's error is mostly that of NH₃ and two alkanes, which it binds too weakly or not at all. In rev-vdW-DF2, 7 differences between them of over 0.2 eV (0.61 on average) were 25% off, and 100% had the right sign. So rev-vdW-DF2 missed our pass mark (0.2 eV and 25%, with differences under 50% off and 85% right in sign). Trends between faces are barely tested. No measured case had a halogen, a precursor or a large ligand, or was on Mo or a compound.", "That check is of clean faces. Among spectators only two values were checked, water's binding among O on Ru and CO's barrier to burning among O on Rh (with 0.44 of a layer, against the measured 0.5), and the mean absolute error was 0.18 eV (20% of the mean size) in rev-vdW-DF2, 0.33 (37%) in r²SCAN+rVV10, 0.18 (21%) in optB88-vdW and 0.27 (30%) in RPBE. These are too few for a pass.", "A lower arrangement may exist. A fragment that is no step's reactant has seldom had such a start.", "Of 161 random states and tops on covered faces, a search twice as long from another seed found one lower by over 0.1 eV for 29 (18%), by 1.12 eV at most, and only a higher one for 25. It found one for 1 of the 2 that had none.", "In 14 random cases with no spin in the narrower cells, VASP's r²SCAN+rVV10 gave the saddles' heights over their two ends within 0.008 eV of this program's on average (1.0% of their mean size), and 0.04 eV at worst."], "search": "The learned potential PET-MAD relaxed 32 starts, and then 16 changes to the lowest. Another learned potential relaxed the lowest again, with more starts. DFT relaxed 5 of the proposed structures.", "reaction": "CH4(g) → CH4*", "its_energy_eV": {"covered": {"rev-vdW-DF2": -0.12, "r²SCAN+rVV10": -0.11, "optB88-vdW": -0.15, "RPBE": 0.04, "range": "0.19 eV, 181% of their mean size (0.04 eV without RPBE)", "signs": "differ, but only by RPBE's"}, "clean": {"rev-vdW-DF2": -0.11, "r²SCAN+rVV10": -0.12, "optB88-vdW": -0.15, "RPBE": 0.05}}, "rise_from_the_clean_face_eV": {"rev-vdW-DF2": 0.0, "r²SCAN+rVV10": 0.01, "optB88-vdW": 0.0, "RPBE": -0.01, "range": "0.02 eV, of values near zero (0.01 eV without RPBE)", "signs": "too near zero to tell"}, "in_rev-vdW-DF2": {"bonded": "no bond to the slab", "bonded_on_the_clean_face": "no bond to the slab", "bonds_to_the_slab_Å": "none, and the nearest contact is 3.61 Å", "own_bonds_Å": {"C1–H2": 1.1, "C1–H3": 1.1, "C1–H4": 1.1, "C1–H5": 1.1}, "bader_charge_e": -0.03, "bader_charges_e": {"C1": -0.01, "H2": -0.01, "H3": -0.0, "H4": -0.0, "H5": -0.01}, "work_function_eV": {"the_layer_alone": 4.4, "with_it": 4.39}, "wavenumbers_cm-1": "44i 13i 30 43 56 63 1284 1286 1287 1503 1504 2939 3045 3050 3053", "structure_Å": "C1 0.00 0.00 5.83; H2 0.68 -0.35 5.05; H3 -0.50 -0.86 6.29; H4 0.57 0.54 6.60; H5 -0.75 0.67 5.39"}, "run_times": ["a search for a fragment's layers with the learned potential PET-MAD (84 atoms): 852 s on 16 vCPUs (AMD EPYC).", "anneals by molecular dynamics, and relaxations with a learned potential, and not DFT (76 atoms): 113 s on one shared H100.", "relaxations with a learned potential, and not DFT, 2 runs (76 to 81 atoms): 1 to 12 s each on one shared H100.", "rev-vdW-DF2 relaxation of a slab in our DFT code, 9 runs (76 to 81 atoms): 21 to 315 s each on 16 vCPUs (AMD EPYC, Intel Xeon).", "rev-vdW-DF2 single point on a slab in our DFT code, with a search for lower electronic states, 4 runs (76 to 81 atoms): 26 to 169 s each on 16 vCPUs (AMD EPYC).", "a search for a fragment's poses with the learned potential PET-MAD (81 atoms): 143 s on 16 vCPUs (Intel Xeon).", "r²SCAN+rVV10 single point on a slab in our DFT code, with a search for lower electronic states, 2 runs (76 to 81 atoms): 98 to 117 s each on 16 vCPUs (AMD EPYC).", "optB88-vdW single point on a slab in our DFT code, with a search for lower electronic states, 2 runs (76 to 81 atoms): 37 to 43 s each on 16 vCPUs (AMD EPYC, Intel Xeon).", "RPBE single point on a slab in our DFT code, with a search for lower electronic states, 2 runs (76 to 81 atoms): 23 s each on 16 vCPUs (AMD EPYC).", "rev-vdW-DF2 force constants of an adsorbate by finite differences in our DFT code (81 atoms): 1,022 s on 16 vCPUs (Intel Xeon)."]}